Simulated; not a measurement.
{"formula": "C22H16Ag4N14O12", "space_group": "P-1", "property": "band gap", "method": {"name": "HSE06, without phonons or spin–orbit coupling, but for the values that name the coupling", "program": "dft", "known_error": "In our tests on 80 compounds of Cu or Ag, HSE06 missed the measured gap by 0.35 eV on average, and was usually too narrow."}, "notes": ["Coordinates of k are in the reciprocal axes of the conventional cell."], "values": {"band_gap_eV": 3.78, "gap_type": "direct", "valence_top_at": "zone-boundary point k = (0.5, 0.5, 0)", "conduction_bottom_at": "zone-boundary point k = (0.5, 0.5, 0)", "least_direct_gap_eV": 3.78, "band_gap_with_spin_orbit_eV": 3.76}, "structure": {"cell": {"a": 6.54, "b": 10.419, "c": 11.444, "alpha": 64.71, "beta": 88.67, "gamma": 72.2}, "sites": [["Ag", "2i", 0.1327, 0.2982, 0.4444], ["Ag", "2i", 0.2535, 0.4675, 0.5594], ["C", "2i", 0.1751, 0.8901, 0.411], ["C", "2i", 0.2226, 0.7995, 0.6336], ["C", "2i", 0.2304, 0.4314, 0.1703], ["C", "2i", 0.2451, 0.174, 0.7648], ["C", "2i", 0.2475, 0.0845, 0.9985], ["C", "2i", 0.254, 0.3359, 0.8575], ["C", "2i", 0.2588, 0.5836, 0.2677], ["C", "2i", 0.2664, 0.6748, 0.0354], ["C", "2i", 0.32, 0.9669, 0.3962], ["C", "2i", 0.3688, 0.8732, 0.6268], ["C", "2i", 0.4222, 0.9596, 0.5058], ["O", "2i", 0.2036, 0.3171, 0.1755], ["O", "2i", 0.239, 0.1445, 0.6718], ["O", "2i", 0.2493, 0.9848, 0.1072], ["O", "2i", 0.26, 0.4569, 0.8489], ["O", "2i", 0.2736, 0.6121, 0.3626], ["O", "2i", 0.2796, 0.7718, 0.9291], ["N", "2i", 0.1263, 0.8069, 0.5276], ["N", "2i", 0.2379, 0.4554, 0.2781], ["N", "2i", 0.2445, 0.0652, 0.888], ["N", "2i", 0.2493, 0.2231, 0.9785], ["N", "2i", 0.2514, 0.3082, 0.7522], ["N", "2i", 0.2544, 0.5397, 0.0525], ["N", "2i", 0.2601, 0.6944, 0.1466], ["H", "2i", 0.0933, 0.8962, 0.3271], ["H", "2i", 0.1786, 0.733, 0.7265], ["H", "2i", 0.2472, 0.9617, 0.8976], ["H", "2i", 0.2424, 0.2491, 0.0565], ["H", "2i", 0.2521, 0.5181, 0.9726], ["H", "2i", 0.2669, 0.7952, 0.1392], ["H", "2i", 0.3489, 0.032, 0.2987], ["H", "2i", 0.4375, 0.8625, 0.7165]], "relaxed_in": "r²SCAN+rVV10", "starting_structure": "a measured one from the Crystallography Open Database"}, "ground_state": {"method": "r²SCAN+rVV10", "program": "dft", "energy_above_hull_meV_per_atom": 107, "band_gap_eV": 2.65, "magnetic_order": "none"}, "notes_on_the_results": {"notes": ["The conduction bands are as low at the zone-boundary point k = (0.5, 0, −0.5), to within 0.01 eV.", "The gap with spin–orbit coupling is HSE06's, less the 0.02 eV that the coupling takes from the gap in r²SCAN on this structure.", "The remaining notes are on the crystal's structure and ground state.", "Its volume ends 6% smaller than in the measured structure from which it began. The calculation leaves out thermal and zero-point expansion."]}, "run_times": {"this_property": ["HSE06 single point with band energies (68 atoms, 18 k-points, bands at 6 k-points): 47 s on 32 vCPUs (AMD EPYC).", "r²SCAN single point, 2 runs (68 atoms): 10 s (18 k-points) and 28 s (72 k-points) on 16 vCPUs (AMD EPYC).", "r²SCAN single point with band energies, 2 runs (68 atoms, 18 k-points): 21 s (bands at 30 k-points) and 35 s (bands at 81 k-points) on 16 vCPUs (AMD EPYC).", "r²SCAN+SOC single point with band energies (68 atoms, 18 k-points, with a search for the band edges over many further k-points): 38 s on 16 vCPUs (AMD EPYC).", "Together these used 60 vCPU-minutes.", "Of these, the runs added for a study of the band edges with spin–orbit coupling (methods run: r²SCAN, r²SCAN+SOC) used 35 vCPU-minutes.", "A calculation may also rest on runs that weren't added for it."]}}